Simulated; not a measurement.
{"formula": "DyPtSb", "space_group": "F-43m", "property": "large polarons", "method": {"name": "r²SCAN, by Fröhlich's model and Feynman's solution of it, from the band masses, the Born charges and the vibrations at Γ", "program": "our DFT code", "known_error": "In our tests on six simple semiconductors and halides, the electrons' coupling lay within 20% of the value that follows from measurements in five (listed by Devreese, arXiv:cond-mat/0004497) and was half of it in CuCl (whose measured phonon we took from memory), and holes, edges of d or f bands and compounds of Pb, Bi or Po weren't tested; none of those tests used our PAW files with 4f in the core."}, "notes": ["Spin–orbit coupling is left out. Where an edge is made of the levels of Pt or Sb, other than s levels, it can change that carrier's mass severalfold, and the other values change with the mass.", "With 4f held in the core, the band edges are those of the other electrons, and the real crystal may have a 4f level between them.", "Masses are in electron masses, at the polar phonons' energy from each band edge, and α is the Fröhlich coupling. The model leaves out short-range forces, which can trap a carrier whatever its α.", "The remaining notes are on the crystal's structure and ground state.", "Dy is calculated as trivalent, with its 4f electrons held in the core, so their moment and levels are left out. Its PAW file is pslibrary's, regenerated with an added f projector that was set by agreement with VASP.", "The ground state's band edges weren't searched for again with spin–orbit coupling, so its gap with that may be too wide. The ground state's two gaps alone don't show whether spin–orbit coupling has inverted the bands.", "With spin–orbit coupling a gap in r²SCAN is usually too narrow, unless the bands are inverted, so it needn't be nearer the real one than the gap without.", "The ground state's values with spin–orbit coupling are our DFT code's without it, plus the changes that VASP finds in r²SCAN, since our DFT code can't add it with our PAW files that hold 4f electrons in the core."], "caution": "Some of these results are doubtful; see the notes after them.", "structure": {"cell": {"a": 6.568}, "sites": [["Dy", "4a", 0, 0, 0], ["Pt", "4c", 0.25, 0.25, 0.25], ["Sb", "4b", 0.5, 0.5, 0.5]], "relaxed_in": "r²SCAN", "starting_structure": "a calculated one from the Materials Project"}, "values": {"electron_frohlich_coupling": 0.026, "electron_polaron_binding_meV": 0.45, "electron_polaron_mass_m_e": 0.051, "hole_frohlich_coupling": 0.057, "hole_polaron_binding_meV": 0.98, "hole_polaron_mass_m_e": 0.24, "mean_longitudinal_polar_phonon_meV": 17}, "ground_state": {"method": "r²SCAN", "program": "our DFT code", "energy_above_hull_meV_per_atom": 0, "magnetic_order_without_4f_moments": "none"}, "notes_on_the_results": {"notes": ["ε∞ is 17.94 and ε₀ is 19.4, and 1/ε∞ − 1/ε₀, as a mean over directions, is 0.00414. The longitudinal polar modes that screen most lie between 16 and 19 meV.", "Electrons, at Γ: the conductivity mass is 0.050, and α uses ⟨√m⟩² = 0.050. Summed over the polar modes, α is 0.03, and with a mean phonon of 17 meV the length √(ħ/2mω) is 66.3 Å. The polaron is bound by 0.45 meV, and its mass is 0.051.", "Holes, at Γ: the conductivity mass is 0.24, and α uses ⟨√m⟩² = 0.24, over 3 bands. Summed over the polar modes, α is 0.06, and with a mean phonon of 17 meV the length √(ħ/2mω) is 30.6 Å. The polaron is bound by 0.98 meV, and its mass is 0.24. With the band's anisotropy, the coupling is taken to add to the polaron's mass as α = 0.06 would in a round band. By direction and band, the masses run from about 0.037 to 1.2 or more, so one mass stands for them only roughly.", "With so narrow a calculated gap, ε∞ and a light band's mass can be far off, and the polarons' values with them.", "Spin–orbit coupling more than halves the gap in r²SCAN, so these values, which leave it out, may be far off.", "The remaining notes are on the crystal's structure and ground state.", "Without spin–orbit coupling, a narrow gap in r²SCAN of a compound of Sb, Te, Hg or Tl can be too wide as well as too narrow."]}, "run_times": {"this_property": ["Our DFT code, r²SCAN DFPT Γ-point phonons, permittivity and Born charges with their ground state (3 atoms, 8×8×8 k-mesh, 10×10×10 non-uniform k-mesh for the field's response in a reduced basis): 2.3 min on 4 vCPUs (AMD EPYC).", "Our DFT code, r²SCAN single point with band energies (3 atoms, 7×7×7 k-mesh, bands at 49 k-points): 6 s on 4 vCPUs (AMD EPYC).", "Together these used 9.6 vCPU-minutes."]}}